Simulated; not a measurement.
{"fragment": "CN", "formula": "CN", "face": "CoSi₂(110)", "about": "Part of a network of reactions for the thermal atomic layer deposition of CoSi2 on itself. The slab was cut from the crystal at rev-vdW-DF2's lattice (a = 5.349 Å), and is 7.6 Å thick, with its lowest 60% of atoms held and Co and Si outermost. In rev-vdW-DF2 its surface energy is 16% above that of the lowest face that was tried, (111), at chemical potentials midway between those of the film's equilibria with its two neighbouring solids. In rev-vdW-DF2's tests of this slab with Cl, CO and an adatom, a finer k-mesh than the energies' moved an energy of adsorption by up to 0.03 eV (1.8%), a wider cell (where the site was the same) by 0.02 eV (1.3%), and more held layers by 0.03 eV (1.8%), where the percentages are of those energies' mean size.", "method": "Plane-wave PAW DFT. rev-vdW-DF2 made the structures and vibrations, from starts that learned potentials proposed, and r²SCAN+rVV10, optB88-vdW and RPBE are single points on those structures. optB88-vdW is close kin to rev-vdW-DF2, so their agreement shows little, and RPBE has no dispersion, so it binds large fragments too weakly. A star marks what is adsorbed. Each fragment is alone in its cell on a clean face, where a film that grows is crowded and rough. Energies are electronic, with no zero-point energy unless they say so. The slab is Co30Si60, with its lowest 54 atoms held, in a cell of 1.21 nm² by 22.5 Å, with a dipole correction. Its k-mesh is 2×2 shifted for structures and 3×3 shifted for energies, which are extrapolated from a Gaussian smearing of 0.2 eV. Each energy had a search for lower electronic states. rev-vdW-DF2's also tested for a magnet, and the other methods have spin only where it found one. Free molecules and solids were relaxed in rev-vdW-DF2 too, in cells and meshes of their own, and each method has one cutoff for them and the slab. Atoms count as bonded within 1.22 times the sum of their covalent radii plus 0.1 Å, and hollows of different stacking aren't told apart. Wavenumbers are with the slab held still, so by the reduced mass the stretch of a bond to one of its atoms is too low, by up to about half where that atom is much the lighter.", "search": "The learned potential PET-MAD relaxed 40 starts, which were made by docking it at random sites. It then tried 16 changes to the lowest. Another learned potential relaxed 48 more starts. DFT relaxed 4 of the proposed structures.", "known_errors": ["Against 9 binding energies of H, O and small molecules on Ru, Rh and Ir, derived from measurements, the mean absolute error was 0.33 eV (29% of the mean size) in rev-vdW-DF2, 0.49 (43%) in r²SCAN+rVV10, 0.33 (29%) in optB88-vdW and 0.29 (25%) in RPBE. In rev-vdW-DF2, all of them were too strong. RPBE's error is mostly that of NH₃ and two alkanes, which it binds too weakly or not at all. In rev-vdW-DF2, 7 differences between them of over 0.2 eV (0.61 on average) were 25% off, and 100% had the right sign. So rev-vdW-DF2 missed our pass mark (0.2 eV and 25%, with differences under 50% off and 85% right in sign). Trends between faces are barely tested. No measured case had a halogen, a precursor or a large ligand, or was on Mo or a compound.", "A random 75 early fragments were searched again, about three times as hard and from another seed. In rev-vdW-DF2 that found a state over 0.1 eV lower (3% of a mean formation energy) in 6 of them, by at most 0.8 eV. The larger ones among them had had about 50 to 65 starts on PET-MAD, where later ones have 112."], "formation_energy_eV": {"reaction": "CH4(g) + NH3(g) → CN* + 3.5 H2(g)", "rev-vdW-DF2": 2.38, "r²SCAN+rVV10": 2.47, "optB88-vdW": 2.32, "RPBE": 2.98, "range": "0.66 eV, 26% of their mean size (0.15 eV without RPBE)", "signs": "agree"}, "in_rev-vdW-DF2": {"bonded": "C to 1 Co and 1 Si; N to 1 Co and 1 Si", "bonds_to_the_slab_Å": {"C1–Si(s)": [1.87], "C1–Co(s)": [2.0], "N2–Si(s)": [1.89], "N2–Co(s)": [2.14]}, "own_bonds_Å": {"C1–N2": 1.23}, "bader_charge_e": -1.37, "bader_charges_e": {"C1": 0.07, "N2": -1.45}, "work_function_eV": {"clean": 5.09, "with_it": 5.09}, "d_band_centre_of_the_bonded_atoms_when_clean_eV": -1.17, "largest_move_of_a_slab_atom_Å": 0.17, "wavenumbers_cm-1": "204 309 324 363 430 1684", "poses_and_their_eV_above_it_on_the_structures_mesh": [["C to 1 Co and 1 Si; N to 1 Co and 1 Si", 0.0], ["C to 1 Co and 1 Si; N to 1 Si", 0.08]], "structure_Å": "C1 0.00 0.00 1.15; N2 0.42 -1.14 1.33; Co(s) 1.62 -0.01 -0.02; Si(s) -0.32 1.47 0.03; Si(s) 1.06 -2.34 0.01"}, "run_times": ["a search for a fragment's poses with the learned potential PET-MAD (92 atoms): 312 s on 16 vCPUs (Intel Xeon).", "relaxations with a learned potential, and not DFT (92 atoms): 9 s on one shared H100.", "rev-vdW-DF2 relaxation of a slab, 5 runs (90 to 92 atoms): 25 to 266 s each on 16 vCPUs (AMD EPYC, Intel Xeon).", "rev-vdW-DF2 single point on a slab, with a search for lower electronic states, 4 runs (90 to 92 atoms): 28 to 961 s each on 16 vCPUs (AMD EPYC, Intel Xeon).", "r²SCAN+rVV10 single point on a slab, with a search for lower electronic states, 2 runs (90 to 92 atoms): 100 to 234 s each on 16 vCPUs (AMD EPYC, Intel Xeon).", "optB88-vdW single point on a slab, with a search for lower electronic states, 2 runs (90 to 92 atoms): 46 to 48 s each on 16 vCPUs (AMD EPYC, Intel Xeon).", "RPBE single point on a slab, with a search for lower electronic states, 2 runs (90 to 92 atoms): 46 to 50 s each on 16 vCPUs (AMD EPYC, Intel Xeon).", "rev-vdW-DF2 force constants of an adsorbate by finite differences in the DFT code (92 atoms): 222 s on 16 vCPUs (Intel Xeon)."]}